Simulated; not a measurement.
{"formula": "Cs2MnF5", "space_group": "P4/mmm", "property": "lattice thermal conductivity", "of": {"temperature_K": 600}, "method": {"name": "the phonons' Boltzmann equation with three-phonon, four-phonon and isotope scattering but none by spins, and wave-like tunnelling between branches, on forces from r²SCAN+U", "program": "The DFT code, phono3py 4.13 and FourPhonon 1.3, with our own scripts for the force constants", "known_error": "In our tests near 300 K, some in PBEsol, crystals that were too anharmonic for this method or had imaginary modes came out at 0.3 to 4 times the measured value."}, "notes": ["The crystal is taken as perfectly ordered, and any mixing of its elements on one kind of site, as in a solid solution, would usually lower the conductivity, and greatly if their masses differ widely.", "The forces are those of the antiferromagnetic state that was calculated, at 0 K. Heat that the spins carry is left out, and so is their scattering of phonons. That scattering would lower the lattice's part, above all where the spins are disordered. In our test at 300 K, MnF₂, MnO and MnTe, and NiO and Fe₂O₃ with a U, came out at 0.7 to 1.4 times their measured conductivities, but Cr₂O₃ at 3.4 times.", "Wavevectors q are in the reciprocal axes of the conventional cell.", "The remaining notes are on the crystal's structure and ground state.", "In our tests on five chlorides and bromides, the gap in r²SCAN with a U was up to 1.5 eV too narrow. We have tested no fluoride, whose gap may be several eV too narrow.", "r²SCAN+U can choose the wrong magnetic order, or give one to a crystal that really has none."], "caution": "Some of these results are doubtful; see the notes after them.", "values": {"conductivity_W_per_m_K": null}, "structure": {"cell": {"a": 6.382, "c": 4.268}, "sites": [["Cs", "2e", 0, 0.5, 0.5], ["Mn", "1a", 0, 0, 0], ["F", "1b", 0, 0, 0.5], ["F", "4j", 0.2068, 0.2068, 0]], "relaxed_in": "r²SCAN+U (U = 1.7 eV on Mn)", "starting_structure": "a calculated one from the Materials Project"}, "ground_state": {"method": "r²SCAN+U", "program": "dft", "energy_above_hull_meV_per_atom": 0, "magnetic_order": "antiferromagnetic"}, "notes_on_the_results": {"notes": ["The conductivity isn't settled, since in displacements as large as thermal motion's at 600 K the cubic forces are 30.5% of the harmonic ones, and we trust force constants of the lattice at rest only up to 30%. The fitted force constants give no imaginary phonon.", "Its phonons' widths are on average 18.2% of their frequencies, counting none as over 100%, where we trust this perturbation theory only up to 8%. Without four-phonon scattering, whose calculated rates are unsure once they are so high, the mean width would be 9.8%. The solution itself came to 0.61 W/(m K), as a mean over directions. That and the figures below may be far off, and count as no values. In our tests, crystals that were too anharmonic mostly came out at 0.4 to 0.9 times their measured conductivities, but CuI at 4 times. The force constants were fitted to the forces in 48 randomly displaced supercells, with Born charges found by perturbation theory with PBEsol+U, on the crystal as relaxed in that, with a U of 3.9 eV on Mn.", "By direction, the solution came to 0.50 W/(m K) in the plane of a and b, and 0.83 along c.", "The heat capacity is 1.84 MJ/(m³ K). In displacements as large as classical thermal motion's, the cubic forces are 31% of the harmonic ones. The strongest bonds set that figure, which says little of a loosely held atom. Over all the modes, most of which carry little heat, the phonons' widths are on average 18.2% of their frequencies, and would be 9.8% without four-phonon scattering. Four-phonon collisions make 29% of the scattering of those that carry the heat.", "Half of the heat is carried by phonons below 43 cm⁻¹, and nine tenths below 297, in a spectrum that reaches 600 and whose widest gap runs from 394 to 509. Half is carried by free paths of over 1.7 nm, in modes that hold 3.4% of the heat capacity. Half is carried by phonons that are faster than 1.7 km/s, and half by those that live longer than 1.4 ps. These medians follow whichever modes still carry the heat, so more scattering can raise them.", "By frequency, in steps of 50 cm⁻¹ from zero, the shares of the heat are 55, 13, 7, 4, 5, 6 and 5%, with 4% above 350. By branch, counted from the lowest at each wavevector, the first 6 carry 17, 17, 23, 3, 1 and 5%, and the other 18 together 34%.", "These are the 8 modes with the largest shares of the heat on this mesh of 1,215 wavevectors, each with its number of equivalent wavevectors, its frequency, speed and lifetime, and their joint share: branch 3 at q = (1/9, 0, 0), ×4, 18 cm⁻¹, 2.8 km/s, 12 ps, 3.5%; branch 1 at q = (1/9, 0, 0), ×4, 7 cm⁻¹, 1.2 km/s, 61 ps, 3.4%; branch 3 at q = (0, 0, 1/15), ×2, 21 cm⁻¹, 3.9 km/s, 13 ps, 3.3%; branch 2 at q = (1/9, 0, 1/15), ×8, 16 cm⁻¹, 1.9 km/s, 14 ps, 3.0%; branch 3 at q = (1/9, 0, 1/15), ×8, 26 cm⁻¹, 3.2 km/s, 3.9 ps, 2.5%; branch 1 at q = (1/9, 0, 1/15), ×8, 12 cm⁻¹, 1.7 km/s, 11 ps, 1.8%; branch 1 at q = (1/9, 1/9, 1/15), ×8, 17 cm⁻¹, 1.7 km/s, 11 ps, 1.7%; branch 3 at q = (1/9, 1/9, 1/15), ×8, 30 cm⁻¹, 3.1 km/s, 3.3 ps, 1.7%. The modes nearest Γ also stand for the longer waves that the mesh misses, so their shares, and those of the lowest frequencies, depend on the mesh. The four-phonon rates are sampled at random, so the lifetime and share of a mode that is scattered mostly that way can be far off.", "It would be 39% higher without four-phonon scattering, the same with one isotope of each element, and 1% higher by relaxation times. Tunnelling between modes gives 34% of it, or 0.21 W/(m K), which is left out of the shares of the heat above. Our own correction for the longest sound waves, which phono3py's mesh samples poorly, gives 7% of the conductivity. In grains of 100 nm, whose walls scatter every phonon, it is 0.57 W/(m K), or 93% as much. That includes 0.21 W/(m K) of tunnelling, which was calculated again with the walls' scattering added to the modes' widths. Of the heat in those grains, tunnelling aside, half is carried below 49 cm⁻¹ and nine tenths below 301, and the lowest three branches carry 53%. With tunnelling, the conductivity within such a grain is 0.46 W/(m K) along a, 0.46 along b and 0.79 along c. Tunnelling isn't calculated again for the mean values without four-phonon scattering and with one isotope of each element, but is held at 0.21 W/(m K).", "By the fitted force constants, the lowest optical mode at Γ is 54 cm⁻¹, moving the atoms mostly perpendicular to c, with 85% of its kinetic energy on Cs; and the lowest mode of the waves that double the cell, at M, is 14 cm⁻¹, moving the atoms mostly perpendicular to c, with 92% of its kinetic energy on Cs. Under 40 cm⁻¹ the fit can be off by tens of cm⁻¹, and can hide a weak instability. A mode can be low because its atoms are heavy, so these shares needn't show which atom is held most loosely.", "At 600 K its phonons are strongly damped. Heat then also shifts their frequencies, which is left out, and can change the value by a third or more.", "A separate calculation of its harmonic spectrum, by frozen waves, found no imaginary mode at its own wavevectors.", "The remaining notes are on the crystal's structure and ground state.", "An estimate puts this formula's other structure higher. It rests on a stored DFT result in the DFT code's r²SCAN+U+rVV10, shifted by a fit to the scale of the DFT code's r²SCAN+U. Only the shift depends on a structure that a learned potential relaxed."]}, "run_times": {"this_property": ["Drawing of randomly displaced supercells: 1 s on 4 vCPUs (AMD EPYC).", "r²SCAN+U single point, 48 runs (spin-polarised): from 16 s (48 atoms, 4 k-points) to 65 s (80 atoms, 2×2×2 k-mesh) on 16 vCPUs (AMD EPYC), summing to 19 min.", "r²SCAN+U single point, 4 runs (spin-polarised): from 30 s (48 atoms, 2 k-points) to 36 s (64 atoms, 1 k-point) on 4 vCPUs (AMD EPYC), summing to 2.2 min.", "PBEsol+U single point, 5 runs (16 atoms, spin-polarised): from 8 s (3×3×3 k-mesh, light settings) to 17 s (5×5×5 k-mesh) on 4 vCPUs (AMD EPYC), summing to 53 s.", "PBEsol+U search for the lowest filling of the orbitals, 2 runs (16 atoms, 2×2×2 k-mesh, spin-polarised, light settings): 6 s each on 4 vCPUs (AMD EPYC).", "PBEsol+U relaxation (16 atoms, 3×3×3 k-mesh, spin-polarised, 6 steps): 21 s on 4 vCPUs (AMD EPYC).", "PBEsol+U single point with band energies, 2 runs (16 atoms, 5×5×5 k-mesh, spin-polarised): 10 s (bands at 29 k-points) and 12 s (bands at 38 k-points) on 16 vCPUs (AMD EPYC).", "PBEsol+U DFPT permittivity and Born charges with their ground state (16 atoms, 45 k-points, 96-point k-mesh for the field's response in a reduced basis, spin-polarised): 2.7 min on 16 vCPUs (AMD EPYC).", "phono3py and FourPhonon, phonon Boltzmann transport with three-phonon scattering and randomly sampled four-phonon processes, after a fit of force constants to given forces (8 atoms, 1,215 three-phonon q-points): 2.6 min on 16 vCPUs (AMD EPYC).", "Together these used 6.9 vCPU-hours."]}}